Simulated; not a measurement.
{"formula": "Y3Mg3PdZn2", "space_group": "P-62m", "property": "electric field gradients and quadrupole couplings", "method": {"name": "r²SCAN", "program": "our DFT code", "known_error": "In our tests on 74 crystals, 83 quadrupole couplings of various elements lay typically 10% from the measured ones, and within 25% four times in five, though small ones can be far off."}, "notes": ["The gradients are for atoms at rest. Vzz is the tensor's principal value of largest size. A coupling is the size of eQVzz/h, for the isotope's tabulated quadrupole moment Q (Stone, IAEA, INDC(NDS)-0833, 2021).", "The gradient at Pd is what is left of large parts that cancel. In our repeats of gradients over 0.3 × 10²¹ V/m² that passed our other checks, our DFT code's and VASP's sizes differed by over a quarter at 3 of 36 sites of Pd and 12 of 55 of Pt."], "caution": "Some of these results are doubtful; see the notes after them.", "structure": {"cell": {"a": 7.505, "c": 4.141}, "sites": [["Y", "3f", 0.4094, 0, 0], ["Mg", "3g", 0.7601, 0, 0.5], ["Pd", "1a", 0, 0, 0], ["Zn", "2d", "1/3", "2/3", 0.5]], "relaxed_in": "r²SCAN", "starting_structure": "a calculated one from the Open Quantum Materials Database"}, "values": {"sites": {"Y": {"Vzz_1e21_V_per_m2": -2.96, "asymmetry": 0.81}, "Mg": {"Vzz_1e21_V_per_m2": 0.28, "asymmetry": 0.76, "isotope": "25Mg", "quadrupole_coupling_size_MHz": 1.36, "highest_NQR_line_MHz": 0.374}, "Pd": {"Vzz_1e21_V_per_m2": 1.14, "asymmetry": 0.0, "isotope": "105Pd", "quadrupole_coupling_size_MHz": 18.2, "highest_NQR_line_MHz": 5.45}, "Zn": {"Vzz_1e21_V_per_m2": 0.83, "asymmetry": 0.0, "Vzz_axis": "along c", "isotope": "67Zn", "quadrupole_coupling_size_MHz": 2.43, "highest_NQR_line_MHz": 0.73}}}, "ground_state": {"method": "r²SCAN", "program": "our DFT code", "energy_above_hull_meV_per_atom": 13, "magnetic_order": "none"}, "notes_on_the_results": {"notes": ["At Y, Mg and Pd, a coarser mesh of k-points may change the gradient by up to a quarter, or by 0.04 × 10²¹ V/m² where it is small.", "Where the asymmetry is near 1, Vzz's sign and axis say little."]}, "run_times": {"this_property": ["Our DFT code, r²SCAN single point with electric field gradients (9 atoms, 2,420 k-points): 16 s on 16 vCPUs (AMD EPYC).", "Our DFT code, r²SCAN single point with electric field gradients (9 atoms, 1,215 k-points): 36 s on 4 vCPUs (AMD EPYC).", "Together these used 6.7 vCPU-minutes."]}}